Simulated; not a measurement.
{"formula": "Mg3Co3(AsO4)4", "space_group": "P2_1/c", "property": "magnetic ground state among collinear orders", "method": {"name": "r²SCAN+U (U = 2.3 eV on Co)", "program": "dft", "known_error": "On oxides and halides with a U in our tests, it told rightly whether a magnet has a net moment or is an antiferromagnet in 158 of 184, missed measured ordered moments by 0.3 μB on average, and gave an order to 10 of 11 that really have none. Its competing phases and elements may have used any of our builds. Put on one zero, their energies agreed within 0.13 meV per atom in nine of ten, but about one magnetic run in fifty ended in another state."}, "notes": ["The moments are spins alone, and a site's is that within a sphere whose radius is about 0.4 of its atom's shortest bond.", "A label such as Co1 counts that element's sites, in the structure's order.", "In our tests on oxides, the gap in r²SCAN with a U missed measured ones by 0.5 eV on average, and was about as often too wide as too narrow."], "caution": "Some of these results are doubtful; see the notes after them.", "values": {"magnetic_order": "antiferromagnetic", "kind_of_order_is_decided_in_this_method": true, "net_moment_μB_per_formula_unit": 0.0, "site_moments_μB": {"Co1": [2.56, -2.56], "Co2": [2.56, -2.56], "O1": [0.03, -0.03], "O3": [0.03, -0.03], "O4": [0.04, -0.04], "O8": [0.04, -0.04]}, "list_of_orders": [{"order": "the ground state's order (spins opposed in none of the other Co1–Co2 pairs at 3.65 Å and all of the bridged Co1–Co2 pairs at 3.66 Å)", "energy_meV_per_magnetic_atom": -5.8}, {"order": "spins opposed in all of the other Co1–Co2 pairs at 3.65 Å, all of the bridged Co1–Co2 pairs at 3.66 Å and all of the Co2–Co2 pairs at 6.14 Å", "energy_meV_per_magnetic_atom": -4.4}, {"order": "spins opposed in all of the other Co1–Co2 pairs at 3.65 Å, all of the bridged Co1–Co2 pairs at 3.66 Å and none of the Co2–Co2 pairs at 6.14 Å", "energy_meV_per_magnetic_atom": -4.4}, {"order": "parallel spins", "energy_meV_per_magnetic_atom": 0}]}, "structure": {"cell": {"a": 8.397, "b": 5.074, "c": 15.932, "beta": 111.61}, "sites": [["Mg", "2a", 0, 0, 0], ["Mg", "4e", 0.3244, 0.0489, 0.2912], ["Co", "2d", 0.5, 0, 0.5], ["Co", "4e", 0.195, 0.5008, 0.3706], ["As", "4e", 0.038, 0.0128, 0.646], ["As", "4e", 0.4127, 0.5041, 0.6025], ["O", "4e", 0.0198, 0.6827, 0.6273], ["O", "4e", 0.0935, 0.1776, 0.5722], ["O", "4e", 0.1573, 0.6041, 0.8499], ["O", "4e", 0.1873, 0.0991, 0.7488], ["O", "4e", 0.2448, 0.5741, 0.5088], ["O", "4e", 0.3977, 0.5985, 0.6985], ["O", "4e", 0.4259, 0.205, 0.9081], ["O", "4e", 0.5021, 0.6986, 0.8931]], "relaxed_in": "r²SCAN+U (U = 2.3 eV on Co)", "starting_structure": "a calculated one from the Materials Project"}, "ground_state": {"method": "r²SCAN+U", "program": "dft", "energy_above_hull_meV_per_atom": 38}, "notes_on_the_results": {"notes": ["By their coarse meshes of k-points, the list's energies can be several meV off.", "Spins are opposed in half of the Co1–Co2 pairs at 3.65 Å and in half of the Co2–Co2 pairs at 4.76 Å.", "This is the lowest state found from 21 collinear starts. The list's distances and energies, per Co, are from rougher runs with fewer k-points, on the structure relaxed from parallel spins. With the full k-points, and relaxed only where that promised a gain, this state lies 5.8 meV per Co below parallel spins. Relaxing this order promised next to no gain, so its structure is the one to which the parallel start relaxed. The list leaves out further states, from −3.4 up.", "The electrons with a U may settle in several states, and the search for others didn't end, so a lower one may have been missed."]}}